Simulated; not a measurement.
{"formula": "SbO(AsO4)", "space_group": "P2_12_12_1", "property": "point defect", "of": {"defect": "Sb on As's site"}, "method": {"name": "DD-RSH-CAM supercell at one k-point, with the atoms held where r²SCAN left them after a search in PBEsol, and corrected for its size", "program": "VASP 6.6.1, with our DFT code for the band gap and the permittivities, and pydefect 0.10.1 for the correction", "known_error": "This sort of defect wasn't checked systematically, but donors' levels deeper than 0.1 eV were 0.4 eV from measured ones on average, and anion vacancies' 0.2 eV."}, "notes": ["Charges from +2 to −2 were calculated, in a supercell of 56 atoms whose images lie 9.8 Å apart. There, at one mean-value k-point, away from Γ, VASP relaxed 17 defect structures with PBEsol, and then, with r²SCAN, the best at each charge that the defect held. A relaxation stops, often at its first step in the second functional, once it is predicted to gain under 4 meV more in the first or 8 meV in the second, and that gain is counted. One that runs out of steps may have up to 50 meV left. The size correction (after Kumagai and Oba) uses a static permittivity of 6.5 to 8.4 by axis.", "VASP then ran DD-RSH-CAM on four of the defect's structures and on the perfect cell, with the atoms held. Those are the states that were stable in r²SCAN or might become so, and the hybrid hasn't tested any other charge. The valence-band top is the perfect cell's highest level, moved by r²SCAN's step from its k-point to the true top, and the gap of 6.3 eV is DD-RSH-CAM's by our DFT code. These values leave out spin–orbit coupling, which hardly changes the ground state's gap. DD-RSH-CAM's share of exact exchange falls from 100% at short range to 32% at long range, which is the inverse of the crystal's electronic permittivity, and is half way between at 0.4 Å.", "An electron that might trap itself beside it wasn't sought. Only the nearest neighbours are listed, so longer bonds may be left out.", "In our tests on nine oxides of Zn, Cd or main-group metals, DD-RSH-CAM's gap was always wider than the measured one, by 0.7 eV on average. So this gap may be too wide, and levels may lie nearer one edge or both than is given.", "The remaining notes are on the crystal's structure and ground state.", "The gap in r²SCAN is typically 20 to 30% too narrow, by our tests."], "caution": "Some of these results are doubtful; see the notes after them.", "structure": {"cell": {"a": 4.923, "b": 8.789, "c": 9.215}, "sites": [["Sb", "4a", 0.1171, 0.152, 0.3972], ["As", "4a", 0.1069, 0.5291, 0.7879], ["O", "4a", 0.0503, 0.5011, 0.9675], ["O", "4a", 0.0797, 0.8243, 0.0283], ["O", "4a", 0.1778, 0.6123, 0.2454], ["O", "4a", 0.1869, 0.0201, 0.8061], ["O", "4a", 0.2226, 0.706, 0.7494]], "relaxed_in": "r²SCAN", "starting_structure": "a calculated one from the Materials Project"}, "values": {"host_band_gap_eV": 6.3, "stable_charges": [1, 0], "transition_levels": [{"charges": "+1/0", "above_valence_band_eV": 2.44, "below_conduction_band_eV": 3.86}]}, "ground_state": {"method": "r²SCAN", "program": "our DFT code", "energy_above_hull_meV_per_atom": 0, "magnetic_order": "none"}, "notes_on_the_results": {"notes": ["As the Fermi level rises through the gap, the defect's charge goes from +1 to 0. (+1/0) lies 2.44 eV above the valence-band top and 3.86 eV below the conduction-band bottom. No negative state was found to be stable in the gap.", "Counting from the valence-band top, the study from r²SCAN's energies, in HSE06's gap of 4.0 eV, has (+1/0) at 1.02 eV. That puts (+1/0) 2.95 eV below HSE06's conduction-band bottom. That study's energy at a charge of +1 isn't plain r²SCAN's, whose self-interaction tends to spread a carrier. The trapped hole's energy is taken from its orbital, as calculated in the same structure without that carrier.", "At a charge of 0, it has 4 O at 1.87 Å, where As had 4 O at 1.69 Å. At a charge of +1, with one unpaired electron and 86% of the atoms' spin on one O, it has 4 O at 1.87 Å, where As had 4 O at 1.69 Å.", "At a charge of +1, DD-RSH-CAM leaves a force of 1.5 eV/Å, net of any in the perfect cell, on an atom, so that state might gain up to some tenths of an eV by relaxing. With self-interaction taken out, the study in r²SCAN traps a hole 1.02 eV from the valence-band top, at a charge of +1. Methods can differ by half an eV or more on such a carrier, even on one structure.", "The remaining notes are on the crystal's structure and ground state.", "Only estimates put some other structures of this formula higher, so one may still be lower. They rest partly on a stored DFT result in our DFT code's r²SCAN+rVV10, shifted by a fit to the scale of our DFT code's r²SCAN, and partly on a structure that a learned potential relaxed, and DFT didn't."]}, "run_times": {"this_property": ["Our DFT code, r²SCAN DFPT permittivity and Born charges with their ground state (28 atoms, 54 k-points, further k-points of its own for the field's response): 41 s on 16 vCPUs (AMD EPYC).", "Our DFT code, RPA@r²SCAN dielectric matrix at one q-point with its ground state (28 atoms, 2 k-points, 1,663 empty bands, 150 eV screening cutoff): 51 s on 16 vCPUs (AMD EPYC).", "Our DFT code, DD-RSH-CAM single point (28 atoms, 45 k-points): 4.1 min on 16 vCPUs (AMD EPYC).", "Our DFT code, DD-RSH-CAM's screened stand-in single point with band energies (28 atoms, 45 k-points, bands at 1 k-point): 4.3 min on 16 vCPUs (AMD EPYC).", "Our DFT code, r²SCAN single point (28 atoms, 24 k-points): 16 s on 4 vCPUs (AMD EPYC).", "Our DFT code, HSE06 single point with band energies (28 atoms, 45 k-points, bands at 1 k-point): 3.5 min on 16 vCPUs (AMD EPYC).", "Our DFT code, r²SCAN single point with band energies (28 atoms, 54 k-points, bands at 4 k-points): 37 s on 4 vCPUs (AMD EPYC).", "Our DFT code, r²SCAN DFPT Γ-point phonons, permittivity and Born charges with their ground state (28 atoms, 54 k-points, further k-points of its own for the field's response): 2.5 min on 16 vCPUs (AMD EPYC).", "pydefect, finite-size charge corrections, 24 runs: 2 to 6 s each on 4 vCPUs (AMD EPYC), summing to 73 s.", "Its runs, timed or not, include those on the perfect crystal, and the semilocal search for the defect's structures."]}}